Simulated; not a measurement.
{"series": "Capture at the (+3/+2) level of v_As in zinc-blende GaAs, alone and with a neighbouring defect", "what_changes": "the neighbour", "about": "These values are gathered from the members' own records, and the series may have further members that aren't given here. A pair of members is compared in the methods that have both. The methods disagree on it if two put it in opposite orders, each by more than any stated margin, and it's otherwise too close to tell if one is within that margin. Signs are counted likewise. A percentage is null where the mean size is within the margin. Agreement between methods doesn't show that they're right.", "quantities": [{"quantity": "the level above the valence band, in eV", "methods_and_checks": ["DFT, in supercells of 120 to 224 sites, with the screened hybrid HSE06, r²SCAN with 1/ε∞ of exact exchange (DD-r²SCAN), the middle-range hybrid HISS and plain r²SCAN. Each has its own band edges and its own curves, along the line between the two charges' minima. A small v is a vacancy. HSE06's levels passed their lab check, missing 55 measured ones, mostly in Si, Ge and GaN, by 0.13 eV on average (10% of the gap), while HISS's and r²SCAN's failed it. HSE06's differences within a host missed by 0.14 eV, nearly their own mean size, its only three in oxides were about 0.4 eV too shallow, and no gate oxide or silicon nitride was checked."], "members": [{"member": "v_As", "note": "+2 is never the stable charge. Its own record has further notes. It's outside the gap in r²SCAN.", "HSE06": 0.23, "DD-r²SCAN": 0.19, "HISS": 0.43, "r²SCAN": -0.04}, {"member": "B_Ga–v_As", "note": "+2 is never the stable charge. Its own record has further notes.", "HSE06": 0.34, "DD-r²SCAN": 0.28, "HISS": 0.54, "r²SCAN": 0.05}, {"member": "N_As–v_As", "note": "+2 is never the stable charge. Its own record has further notes. It's outside the gap in r²SCAN.", "HSE06": 0.27, "DD-r²SCAN": 0.22, "HISS": 0.47, "r²SCAN": -0.01}], "agreement": {"margin": 0.03, "all methods": {"on_each_member's_sign": {"agree": 1, "disagree": 1, "too_close_to_tell": 1}, "on_each_pair's_order": {"agree": 2, "disagree": 0, "too_close_to_tell": 1}}, "DD-r²SCAN against HSE06": {"on_each_member's_sign": {"agree": 3, "disagree": 0}, "on_each_pair's_order": {"agree": 2, "disagree": 0, "too_close_to_tell": 1}, "mean_difference": -0.05, "mean_absolute_difference_as_percent_of_the_mean_size": 17.9, "mean_absolute_difference_in_changes_between_members_as_percent_of_their_mean_size": 18.2}, "HISS against HSE06": {"on_each_member's_sign": {"agree": 3, "disagree": 0}, "on_each_pair's_order": {"agree": 3, "disagree": 0}, "mean_difference": 0.2, "mean_absolute_difference_as_percent_of_the_mean_size": 71.4, "mean_absolute_difference_in_changes_between_members_as_percent_of_their_mean_size": 0.0}, "r²SCAN against HSE06": {"on_each_member's_sign": {"agree": 1, "disagree": 1, "too_close_to_tell": 1}, "on_each_pair's_order": {"agree": 2, "disagree": 0, "too_close_to_tell": 1}, "mean_difference": -0.28, "mean_absolute_difference_as_percent_of_the_mean_size": 100.0, "mean_absolute_difference_in_changes_between_members_as_percent_of_their_mean_size": 18.2}}}, {"quantity": "the mean of the two charges' relaxation energies, in eV", "methods_and_checks": ["DFT, in supercells of 120 to 224 sites, with the screened hybrid HSE06, r²SCAN with 1/ε∞ of exact exchange (DD-r²SCAN), the middle-range hybrid HISS and plain r²SCAN. Each has its own band edges and its own curves, along the line between the two charges' minima. A small v is a vacancy. These missed their lab check: 20 in HSE06, mostly in GaN, were too large by 0.17 eV on average (53% of their mean), as an offset and not a factor, though changes within a host were good to 28%."], "members": [{"member": "v_As", "note": "+2 is never the stable charge. Its own record has further notes."}, {"member": "B_Ga–v_As", "note": "+2 is never the stable charge. Its own record has further notes."}, {"member": "N_As–v_As", "note": "+2 is never the stable charge. Its own record has further notes."}]}, {"quantity": "the classical barrier to capturing a hole, in eV, where the level is in the gap and the curves give one under 2.5", "methods_and_checks": ["DFT, in supercells of 120 to 224 sites, with the screened hybrid HSE06, r²SCAN with 1/ε∞ of exact exchange (DD-r²SCAN), the middle-range hybrid HISS and plain r²SCAN. Each has its own band edges and its own curves, along the line between the two charges' minima. A small v is a vacancy. These missed their lab check: half of 16 in HSE06 were 0.12 to 2.3 eV where the measured activation energy is under 0.09, so a high one doesn't show that the real capture is slow."], "members": [{"member": "v_As", "note": "+2 is never the stable charge. Its own record has further notes.", "HSE06": 0.02, "DD-r²SCAN": 0.03, "HISS": 0.0}, {"member": "B_Ga–v_As", "note": "+2 is never the stable charge. Its own record has further notes.", "HSE06": 0.01, "DD-r²SCAN": 0.01, "HISS": 0.0, "r²SCAN": 0.06}, {"member": "N_As–v_As", "note": "+2 is never the stable charge. Its own record has further notes.", "HSE06": 0.02, "DD-r²SCAN": 0.03, "HISS": 0.0}], "agreement": {"margin": 0.03, "all methods": {"on_each_member's_sign": {"agree": 0, "disagree": 0, "too_close_to_tell": 3}, "on_each_pair's_order": {"agree": 0, "disagree": 0, "too_close_to_tell": 3}}, "DD-r²SCAN against HSE06": {"on_each_member's_sign": {"agree": 0, "disagree": 0, "too_close_to_tell": 3}, "on_each_pair's_order": {"agree": 0, "disagree": 0, "too_close_to_tell": 3}, "mean_difference": 0.00667, "mean_absolute_difference_as_percent_of_the_mean_size": null, "mean_absolute_difference_in_changes_between_members_as_percent_of_their_mean_size": null}, "HISS against HSE06": {"on_each_member's_sign": {"agree": 0, "disagree": 0, "too_close_to_tell": 3}, "on_each_pair's_order": {"agree": 0, "disagree": 0, "too_close_to_tell": 3}, "mean_difference": -0.0167, "mean_absolute_difference_as_percent_of_the_mean_size": null, "mean_absolute_difference_in_changes_between_members_as_percent_of_their_mean_size": null}}}]}